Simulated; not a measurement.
{"formula": "ZnInPS", "space_group": "R3m", "property": "spin–orbit splittings at the band edges", "method": {"name": "r²SCAN with spin–orbit coupling", "program": "dft", "known_error": "In our tests on 11 semiconductors with no atom heavier than tellurium, r²SCAN's split-off energies were typically 5% under the measured ones (in Carrier and Wei, arXiv:cond-mat/0403409), while its gaps are usually too narrow, and its spin splittings have had only one test against measurement (Sakano et al., arXiv:1205.3005)."}, "notes": ["The bands, and so the gap, were made self-consistent with spin–orbit coupling, with no atom moved.", "The remaining notes are on the crystal's structure and ground state.", "The gap in r²SCAN is typically 20 to 30% too narrow, by our tests."], "structure": {"cell": {"a": 4.033, "c": 19.538}, "sites": [["Zn", "3a", 0, 0, 0], ["In", "3a", 0, 0, 0.4977], ["P", "3a", 0, 0, 0.1196], ["S", "3a", 0, 0, 0.6279]], "relaxed_in": "r²SCAN", "starting_structure": "a calculated one from the Alexandria database"}, "values": {"r²SCAN_gap_without_the_coupling_eV": 1.24, "r²SCAN_gap_with_the_coupling_eV": 1.21, "valence_top_at": "Γ", "conduction_bottom_at": "Γ", "valence_spin_splitting_meV": 0, "valence_spin_splitting_coefficient_α_eV_Å": "under 0.05", "conduction_spin_splitting_meV": 0, "conduction_spin_splitting_coefficient_α_eV_Å": "under 0.05"}, "ground_state": {"method": "r²SCAN", "program": "dft", "energy_above_hull_meV_per_atom": 67, "magnetic_order": "none"}, "notes_on_the_results": {"notes": ["Without the coupling, neither edge is a threefold level that lies clear of the other bands, so no split-off energy is given.", "Spins at the valence edge: the band's two branches lie within 1 meV of each other. Near Γ they have no splitting that is linear in k, or one with a coefficient under 0.05 eV Å.", "Spins at the conduction edge: the band's two branches lie within 1 meV of each other. Near Γ they have no splitting that is linear in k, or one with a coefficient under 0.05 eV Å."]}, "run_times": {"this_property": ["r²SCAN+SOC single point with band energies (4 atoms, 108 k-points, with a search for the band edges over many further k-points): 6 s on 16 vCPUs (AMD EPYC)."]}}